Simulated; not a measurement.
{"material": "amorphous Sn₁₀Te₇₀Se₂₀", "family": "selector and phase-change alloys", "design": {"base": "Te", "second": "Sn", "second_percent": 10, "third": "Se", "third_percent": 20, "fourth": null, "fourth_percent": 0}, "nominal_atomic_percent": {"Se": 20.0, "Sn": 10.0, "Te": 70.0}, "method": "One cell of this glass, which learned potentials quenched from the melt and DFT then relaxed. One cell's values scatter about the glass's. The melts were cooled under a load, which was chosen to bring six trial glasses near their measured densities. So fast a quench leaves more disorder than a real glass has, and the composition may really crystallise or unmix. VASP then calculated the cells in r²SCAN+rVV10 at one k-point, without spin. A cell counts as relaxed if no force is over 0.15 eV/Å. A learned potential proposes how the ions follow a strain or a field, and directions in which it slides are pinned. That can leave one cell's modulus a fifth too high. The moduli are Voigt's averages, an upper bound. Neighbours are counted within 0.4 Å of the sum of their covalent radii but not across four-membered rings, and their means are over the atoms. The mean bond length averages each kind of bond's median. The formation energy is from the elements' crystals and molecules, whose runs had their own cutoff and k-meshes, with no correction. The electrons' responses are plain r²SCAN's. The spectrum is of independent electrons on a finer mesh, with the empty bands raised by HSE06's shift. Tauc's line is fitted where α is 100,000 to 400,000 per cm. The index is at 1550 nm, from that spectrum alone. The index leaves out the defects' absorption, below the Tauc gap or under 0.25 eV in r²SCAN. A nearly gapless cell's index can be a fifth from the others'.", "check_against_measurements": {"summary": "Against measurements on chalcogenide films and glasses, this method's mean error, and its root-mean-square error in a change, were: density 3% low and 4% (32 cases, and 1 with no value); Young's modulus 14% low and 20% (32 cases); index 7% high and 11% (18 cases); dielectric constant κ 4% high and 24% (8 cases, and 2 with no value); Tauc gap 22% low and 29% (27 cases). Over amorphous materials of all sorts, they were 1% high and 2% for 50 bond lengths, and 1% high and 13% for 53 coordination numbers. Between like materials the Tauc gap did no better than predicting no change. There were too few cases to judge dielectric constant κ. No formation energy or thermal conductivity was compared.", "properties": {"density": {"bar": "met", "least_change_taken_as_resolved": "10%"}, "Young's modulus": {"bar": "missed, with an error in a change of 20%, against a bar of 13% and 44% for predicting no change", "least_change_taken_as_resolved": "22%"}, "refractive index": {"bar": "missed, with an error in a change of 11%, against a bar of 3.5% and 22% for predicting no change", "least_change_taken_as_resolved": "13%"}, "mean bond length": {"bar": "missed, with an error in a change of 2.7% among films, against a bar of 2% and 22% for predicting no change", "least_change_taken_as_resolved": "4%"}, "mean coordination number": {"bar": "missed, with an error in a change of 13% (15% among films), against a bar of 10% and 69% for predicting no change", "least_change_taken_as_resolved": "17%"}}, "failed": {"Tauc gap, between like materials": "an error in a change of 29%, against a bar of 9% and 24% for predicting no change"}}, "atoms_in_the_cell": {"Se": 20, "Sn": 10, "Te": 70}, "density_g_per_cm3": 5.585, "youngs_modulus_gpa": 18.01, "mean_coordination": 2.5, "mean_bond_length_angstrom": 2.794, "formation_energy_ev_per_atom": 0.019, "refractive_index": 4.581, "tauc_gap_ev": 0.564, "bulk_modulus_gpa": 15.838, "shear_modulus_gpa": 6.871, "hse06_gap_between_levels_at_gamma_ev": 0.555, "failures": ["It gave no response to a field. The electrons didn't reach self-consistency."], "structure_from_the_learned_potential": {"cubic_cell_side_angstrom": 15.007, "positions_angstrom": {"Se": [[8.324, 4.04, 9.378], [14.128, 11.45, 3.74], [11.004, 14.368, 6.964], [12.282, 4.706, 8.454], [12.395, 14.79, 3.081], [2.874, 2.974, 11.663], [2.63, 10.903, 13.319], [3.311, 11.096, 2.976], [5.38, 8.928, 12.275], [5.372, 10.167, 8.413], [10.266, 11.66, 4.817], [0.293, 11.406, 10.002], [2.156, 10.815, 6.015], [13.977, 14.988, 9.939], [2.013, 6.973, 13.796], [2.918, 13.369, 9.07], [11.334, 3.195, 12.316], [14.71, 13.827, 6.522], [8.683, 14.297, 2.001], [10.427, 7.141, 11.31]], "Sn": [[4.235, 12.275, 6.956], [0.129, 11.478, 7.465], [4.346, 8.051, 14.722], [10.562, 4.715, 10.37], [3.777, 10.939, 10.557], [1.485, 12.862, 3.928], [9.887, 5.341, 0.119], [12.459, 13.178, 5.091], [13.316, 12.94, 1.325], [0.697, 8.889, 12.604]], "Te": [[3.648, 6.573, 10.955], [5.987, 2.424, 6.738], [7.65, 7.36, 0.485], [0.377, 3.498, 6.46], [11.43, 10.532, 12.292], [5.744, 14.409, 3.772], [4.891, 11.309, 0.679], [6.187, 4.921, 3.055], [13.394, 6.746, 12.478], [9.582, 13.022, 14.91], [10.147, 1.431, 2.017], [5.077, 14.799, 9.296], [13.869, 1.84, 4.838], [0.827, 1.668, 2.816], [8.213, 1.464, 5.397], [10.068, 13.884, 11.127], [3.161, 3.261, 9.041], [12.632, 8.863, 3.009], [1.814, 8.441, 9.921], [6.069, 12.952, 11.341], [9.778, 11.338, 7.334], [10.06, 3.306, 6.308], [6.503, 11.83, 4.648], [0.335, 6.443, 1.324], [0.56, 7.332, 5.453], [14.164, 6.394, 9.148], [13.942, 10.428, 14.455], [8.126, 2.928, 0.657], [3.985, 8.185, 7.1], [2.463, 0.514, 12.392], [6.895, 4.822, 11.482], [6.736, 5.161, 5.831], [1.004, 14.126, 1.042], [4.935, 14.453, 13.418], [0.733, 12.591, 13.487], [10.935, 10.793, 1.565], [4.619, 2.587, 3.65], [7.193, 10.769, 2.191], [5.231, 6.261, 8.604], [2.903, 5.976, 5.204], [11.856, 14.429, 14.139], [12.791, 12.716, 10.37], [11.958, 1.604, 7.57], [8.658, 0.176, 9.129], [6.766, 10.837, 13.457], [12.407, 3.853, 1.678], [14.026, 5.651, 3.738], [14.625, 2.579, 0.417], [13.151, 9.682, 6.625], [9.611, 7.654, 7.271], [1.325, 1.432, 8.094], [2.954, 3.996, 14.906], [4.086, 1.781, 0.996], [10.12, 7.887, 3.925], [8.579, 1.544, 13.244], [7.555, 12.93, 7.894], [12.666, 8.679, 9.126], [1.717, 9.038, 2.285], [9.203, 10.834, 10.579], [5.479, 5.317, 14.473], [13.883, 3.766, 12.28], [8.399, 8.042, 9.882], [12.86, 7.487, 0.194], [7.411, 8.085, 5.674], [9.874, 8.973, 14.586], [3.415, 14.86, 5.237], [14.304, 0.829, 12.359], [9.975, 5.227, 3.099], [3.852, 7.309, 2.745], [6.097, 2.212, 12.276]]}}, "structure_relaxed_by_dft": {"cubic_cell_side_angstrom": 15.151, "positions_angstrom": {"Se": [[8.67, 3.906, 9.396], [14.236, 11.864, 3.777], [11.032, 14.38, 7.174], [12.457, 4.676, 8.256], [12.393, 0.013, 3.367], [2.889, 2.926, 11.962], [2.704, 10.908, 13.285], [2.59, 11.977, 2.228], [5.252, 8.531, 11.948], [5.378, 10.201, 8.588], [10.357, 11.704, 4.799], [0.206, 11.281, 9.837], [2.14, 10.943, 5.966], [13.806, 14.773, 10.361], [1.873, 7.092, 13.869], [2.612, 13.012, 9.521], [11.624, 2.946, 12.296], [14.774, 13.843, 6.705], [8.443, 15.042, 2.377], [11.453, 6.873, 11.549]], "Sn": [[4.171, 12.44, 7.282], [15.143, 11.377, 7.32], [4.239, 8.008, 14.491], [10.979, 4.579, 10.378], [3.84, 10.752, 10.784], [1.37, 13.112, 4.309], [10.638, 5.448, 15.061], [12.457, 13.353, 5.211], [13.386, 13.429, 1.497], [0.601, 9.188, 12.748]], "Te": [[3.635, 6.755, 10.776], [6.123, 2.576, 6.983], [8.308, 7.007, 13.772], [0.592, 3.678, 6.438], [11.181, 10.229, 12.889], [5.472, 14.343, 3.954], [5.133, 10.81, 0.378], [6.28, 5.043, 3.317], [13.77, 6.359, 12.723], [9.421, 13.557, 0.505], [10.238, 1.904, 2.151], [4.774, 14.583, 9.542], [14.112, 1.851, 5.052], [0.806, 2.143, 2.85], [8.23, 1.272, 5.718], [9.947, 13.836, 11.457], [3.32, 2.935, 9.452], [12.851, 9.219, 2.776], [1.69, 8.843, 9.939], [6.005, 12.829, 11.554], [9.818, 11.333, 7.323], [10.285, 3.028, 6.069], [5.996, 11.621, 4.625], [0.296, 6.579, 1.427], [0.773, 7.618, 5.407], [14.357, 6.279, 8.91], [14.279, 11.354, 14.758], [8.523, 3.27, 0.414], [4.224, 8.389, 6.964], [2.664, 0.445, 12.868], [7.042, 4.628, 11.261], [7.066, 5.224, 6.04], [1.071, 14.729, 1.803], [4.997, 14.358, 13.745], [0.856, 12.989, 13.276], [11.119, 11.508, 1.763], [4.772, 2.701, 3.796], [7.228, 10.931, 2.266], [5.164, 6.188, 8.346], [3.119, 6.387, 4.696], [11.704, 14.759, 14.519], [12.346, 12.71, 10.471], [12.093, 1.471, 7.649], [8.67, 15.089, 9.376], [7.017, 10.68, 13.425], [12.533, 3.951, 1.82], [14.294, 5.869, 3.903], [14.71, 2.782, 0.335], [13.207, 9.562, 6.487], [9.826, 7.734, 7.416], [1.225, 1.622, 8.243], [3.076, 4.181, 0.106], [4.471, 2.046, 1.117], [10.203, 8.287, 3.838], [8.772, 1.494, 13.362], [7.659, 12.84, 8.065], [12.758, 8.479, 9.043], [1.542, 9.595, 2.065], [9.185, 10.433, 10.927], [5.57, 5.53, 14.753], [14.119, 3.549, 12.325], [8.729, 7.761, 9.965], [13.029, 7.785, 0.368], [7.713, 8.146, 5.58], [9.749, 9.044, 15.015], [3.26, 15.003, 5.492], [14.3, 0.282, 12.818], [9.998, 5.64, 2.858], [3.854, 8.175, 2.57], [6.323, 2.178, 12.366]]}}, "run_times": ["melt and quench on a learned NEP in LAMMPS, and an anneal on PET-MAD-S 1.6, 6 runs (100 atoms): 860 to 956 s each on 4 vCPUs (AMD EPYC).", "r²SCAN+rVV10 relaxation in VASP, 6 runs (100 atoms): 1,383 to 3,177 s each on 16 vCPUs (AMD EPYC, Intel Xeon).", "r²SCAN response to a field in VASP, with no result, 2 runs: 87 to 9,646 s each on 16 vCPUs (AMD EPYC, Intel Xeon).", "r²SCAN+rVV10 elastic constants in VASP, 6 runs (100 atoms): 989 to 2,706 s each on 16 vCPUs (AMD EPYC, Intel Xeon).", "HSE06 levels in VASP, 4 runs (100 atoms): 218 to 269 s each on 16 vCPUs (AMD EPYC).", "r²SCAN optical spectrum in VASP, 4 runs (100 atoms): 493 to 1,011 s each on 16 vCPUs (AMD EPYC, Intel Xeon).", "r²SCAN response to a field in VASP, 2 runs (100 atoms): 4,879 to 8,504 s each on 16 vCPUs (AMD EPYC).", "r²SCAN+rVV10 force constants in VASP (100 atoms): 786 s on 16 vCPUs (Intel Xeon)."]}